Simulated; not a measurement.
{"material": "amorphous Ge₀.₈Mg₀.₂O₁.₈ on GaN", "family": "amorphous insulators on GaN and silicon carbide", "design": {"channel": "GaN", "host": "Ge", "guest": "Mg", "share": 0.2, "nitrogen": 0}, "what": "one cell of amorphous Ge₀.₈Mg₀.₂O₁.₈", "formula": "Mg8Ge32O72", "method": "Quenched from the melt with the learned potential PET-MAD, which also gave the vibrations, and relaxed with its cell in r²SCAN (our DFT code). The gap with vibrations is from one snapshot, so its difference from the gap at rest is noisy. A gap is at Γ. It passes over one filled level for every 20 anions, and up to as many empty ones that are spread over fewer than ten atoms. The optical permittivity is from r²SCAN in VASP.", "check_against_measurements": {"summary": "Barriers for holes were compared with 18 photoemission values from three groups, mostly of simple oxides on GaN. A change of insulator within one group's values was 0.63 eV off, against 1.03 eV for predicting no change, but among the metal oxides alone it was hardly better than predicting no change. Barriers for electrons failed the same check (1.6 eV off, no better than no change), and oxynitrides, the interface's own dipole and the other properties are unchecked.", "properties": {"barrier for holes": {"bar": "missed, with an error in a change of 0.63 eV, where 0.5 was allowed and predicting no change gives 1.03", "least_change_taken_as_resolved": "0.65 eV"}}, "failed": {"barrier for electrons": "an error in a change of 1.63 eV, against a bar of 0.50 and 1.60 for predicting no change"}}, "known_limit": "Against 12 measured cases on GaN and SiC, ten of this method's conduction edges were within about 0.8 eV, as often high as low. MgO's was about 3 eV too low, and that of an oxide of Al and Ti 1.5 eV too high. So a change in the barrier for electrons between insulators was no better than predicting none.", "caveats": ["By our own rule, a cell is partly crystallised if its cations' strongest Bragg peak is over half a perfect crystal's. Glassy ones have 0.15 to 0.4 of it, and some lie between.", "The hybrid's gaps of these glasses can miss those of real films by about 2 eV either way. Silica's is 9.9 eV against a measured 8.9 (Afanas'ev and Stesmans, 2000), and MgO's barriers on GaN are 2.3 eV for holes and 0.1 for electrons, against a measured 1.2 and 2.8 (Supardan and colleagues, 2019)."], "quench_ps": 15.6, "partly_crystallised": false, "density_g_cm3": 3.77, "optical_permittivity_zz": 2.725, "gap_ev": {"r2scan": 2.906, "hse06": 4.067, "dielectric_dependent_pbe0": 6.03, "dielectric_dependent_pbe0_with_vibrations": 5.823}, "cations": {"Ge": {"anions_around": 4.156, "median_bond_angstrom": 1.758}, "Mg": {"anions_around": 4.5, "median_bond_angstrom": 2.033}}, "largest_force_left_ev_angstrom": 0.015, "structure_from_learned_potential": {"lattice_angstrom": [[11.732, 0.0, 0.0], [0.0, 11.732, 0.0], [0.0, 0.0, 11.732]], "sites_fractional": [["Ge", 0.2398, 0.5986, 0.8445], ["O", 0.5834, 0.6245, 0.6117], ["Mg", 0.9685, 0.496, 0.2181], ["O", 0.6943, 0.4809, 0.2966], ["Mg", 0.2686, 0.823, 0.2265], ["Ge", 0.1589, 0.903, 0.5121], ["Ge", 0.5792, 0.371, 0.8778], ["O", 0.7947, 0.08, 0.1572], ["O", 0.481, 0.3336, 0.9847], ["O", 0.3254, 0.5185, 0.1159], ["O", 0.0558, 0.0156, 0.5358], ["Ge", 0.3649, 0.0435, 0.1345], ["Mg", 0.2573, 0.3588, 0.7143], ["O", 0.3596, 0.6556, 0.7782], ["O", 0.508, 0.4764, 0.798], ["O", 0.0365, 0.2493, 0.4862], ["O", 0.3563, 0.9687, 0.2751], ["Mg", 0.3347, 0.2613, 0.2977], ["O", 0.2372, 0.4535, 0.8609], ["Ge", 0.3253, 0.5148, 0.4531], ["O", 0.8797, 0.8617, 0.1566], ["O", 0.0152, 0.4661, 0.3938], ["Ge", 0.6215, 0.7634, 0.6497], ["Ge", 0.5023, 0.8238, 0.0836], ["O", 0.2001, 0.6658, 0.9719], ["O", 0.753, 0.7635, 0.7127], ["O", 0.1296, 0.6077, 0.7359], ["O", 0.7577, 0.6665, 0.0498], ["O", 0.3816, 0.2591, 0.6775], ["O", 0.6267, 0.2649, 0.3733], ["Ge", 0.0569, 0.1348, 0.3877], ["Ge", 0.4269, 0.7788, 0.8325], ["O", 0.2257, 0.6268, 0.4713], ["O", 0.3062, 0.8646, 0.847], ["O", 0.5128, 0.8317, 0.7251], ["Ge", 0.909, 0.5219, 0.5083], ["Ge", 0.1389, 0.6579, 0.5961], ["O", 0.5823, 0.1379, 0.5855], ["Mg", 0.9626, 0.5594, 0.7785], ["O", 0.9273, 0.1609, 0.69], ["O", 0.6462, 0.021, 0.3813], ["O", 0.9375, 0.6484, 0.287], ["Ge", 0.8572, 0.8137, 0.8102], ["Ge", 0.9295, 0.0267, 0.6387], ["O", 0.7967, 0.6132, 0.4753], ["O", 0.2646, 0.1601, 0.1719], ["Ge", 0.1176, 0.3766, 0.4611], ["Ge", 0.517, 0.2781, 0.1173], ["Ge", 0.5807, 0.1411, 0.4379], ["Mg", 0.1042, 0.3911, 0.9465], ["O", 0.1643, 0.4278, 0.5884], ["Ge", 0.767, 0.8142, 0.0625], ["O", 0.307, 0.1059, 0.9381], ["O", 0.7011, 0.6936, 0.2631], ["Ge", 0.5204, 0.499, 0.6503], ["Ge", 0.525, 0.2512, 0.6655], ["Ge", 0.7077, 0.5753, 0.1671], ["O", 0.8743, 0.2723, 0.0309], ["Ge", 0.1708, 0.1581, 0.8851], ["O", 0.3811, 0.4955, 0.5893], ["O", 0.6401, 0.8668, 0.1195], ["O", 0.4224, 0.5582, 0.3493], ["O", 0.1225, 0.0152, 0.8774], ["O", 0.066, 0.2335, 0.263], ["O", 0.0369, 0.0425, 0.1171], ["O", 0.7104, 0.4318, 0.9135], ["O", 0.1162, 0.2355, 0.0101], ["O", 0.21, 0.1309, 0.3911], ["O", 0.4298, 0.1516, 0.4049], ["O", 0.9364, 0.7, 0.8466], ["O", 0.9534, 0.4446, 0.8973], ["O", 0.9395, 0.9122, 0.7304], ["O", 0.1443, 0.2644, 0.7932], ["O", 0.5843, 0.376, 0.5961], ["Ge", 0.7944, 0.2268, 0.1483], ["O", 0.8285, 0.4791, 0.1206], ["O", 0.0106, 0.65, 0.5209], ["Mg", 0.0838, 0.6934, 0.355], ["Mg", 0.9096, 0.2993, 0.6127], ["O", 0.5641, 0.5506, 0.1233], ["O", 0.4752, 0.1464, 0.1689], ["O", 0.8046, 0.0173, 0.5556], ["O", 0.1751, 0.6833, 0.2155], ["O", 0.8209, 0.3821, 0.4861], ["O", 0.1603, 0.8035, 0.6212], ["O", 0.7921, 0.8787, 0.9291], ["O", 0.1503, 0.8486, 0.3744], ["O", 0.2534, 0.3907, 0.3848], ["O", 0.6246, 0.8377, 0.5212], ["O", 0.8437, 0.2885, 0.2751], ["Ge", 0.1167, 0.1652, 0.1411], ["Ge", 0.8156, 0.7013, 0.3546], ["O", 0.4496, 0.9607, 0.0413], ["O", 0.6633, 0.2878, 0.1176], ["O", 0.0912, 0.4832, 0.1009], ["O", 0.414, 0.7533, 0.1768], ["Ge", 0.1953, 0.5904, 0.1038], ["O", 0.602, 0.2488, 0.7952], ["Ge", 0.4436, 0.5214, 0.2043], ["Ge", 0.9156, 0.0, 0.1941], ["Ge", 0.2512, 0.9614, 0.9408], ["Ge", 0.8395, 0.4122, 0.9841], ["O", 0.5069, 0.7486, 0.9522], ["O", 0.3015, 0.9582, 0.5217], ["O", 0.8305, 0.8447, 0.3951], ["O", 0.9557, 0.037, 0.3369], ["Ge", 0.7293, 0.9272, 0.4666], ["O", 0.9313, 0.466, 0.6444], ["O", 0.4483, 0.3645, 0.2219], ["Ge", 0.7418, 0.3595, 0.3618], ["Ge", 0.3292, 0.0396, 0.4034], ["O", 0.2426, 0.9412, 0.0904]]}, "structure_after_r2scan": {"lattice_angstrom": [[11.727, -0.259, 0.275], [-0.259, 11.914, -0.109], [0.275, -0.109, 11.584]], "sites_fractional": [["Ge", 0.2313, 0.5834, 0.848], ["O", 0.5998, 0.6301, 0.6419], ["Mg", 0.9553, 0.4808, 0.2263], ["O", 0.6889, 0.4826, 0.3076], ["Mg", 0.2656, 0.8217, 0.2245], ["Ge", 0.1521, 0.9075, 0.5139], ["Ge", 0.583, 0.371, 0.8763], ["O", 0.8092, 0.0995, 0.1593], ["O", 0.4906, 0.3283, 0.9917], ["O", 0.3259, 0.5047, 0.1322], ["O", 0.0551, 0.0233, 0.5311], ["Ge", 0.3711, 0.0407, 0.1314], ["Mg", 0.2637, 0.3505, 0.7062], ["O", 0.3567, 0.6417, 0.7863], ["O", 0.5071, 0.4699, 0.8049], ["O", 0.0352, 0.2489, 0.4867], ["O", 0.3555, 0.9695, 0.273], ["Mg", 0.33, 0.2568, 0.3017], ["O", 0.2172, 0.4399, 0.8519], ["Ge", 0.3133, 0.5066, 0.4765], ["O", 0.869, 0.8744, 0.1681], ["O", 0.018, 0.4658, 0.396], ["Ge", 0.6035, 0.7767, 0.6516], ["Ge", 0.5013, 0.8305, 0.07], ["O", 0.1985, 0.6422, 0.9839], ["O", 0.7053, 0.843, 0.7341], ["O", 0.1252, 0.6163, 0.7443], ["O", 0.7526, 0.674, 0.0579], ["O", 0.3894, 0.2561, 0.6646], ["O", 0.6496, 0.248, 0.3501], ["Ge", 0.0638, 0.1303, 0.3928], ["Ge", 0.4106, 0.7753, 0.8293], ["O", 0.2439, 0.6372, 0.4939], ["O", 0.284, 0.8433, 0.8596], ["O", 0.4722, 0.8271, 0.7011], ["Ge", 0.913, 0.519, 0.5138], ["Ge", 0.1405, 0.6712, 0.6043], ["O", 0.6004, 0.1512, 0.5747], ["Mg", 0.9593, 0.5605, 0.7726], ["O", 0.9156, 0.1621, 0.6919], ["O", 0.6512, 0.0103, 0.3764], ["O", 0.9314, 0.6379, 0.295], ["Ge", 0.8374, 0.8203, 0.7939], ["Ge", 0.9199, 0.0309, 0.6362], ["O", 0.7996, 0.6061, 0.4928], ["O", 0.2766, 0.1594, 0.1626], ["Ge", 0.1158, 0.374, 0.4503], ["Ge", 0.5293, 0.2726, 0.1211], ["Ge", 0.5917, 0.1342, 0.427], ["Mg", 0.0874, 0.3853, 0.9607], ["O", 0.186, 0.4293, 0.5708], ["Ge", 0.7688, 0.8191, 0.0665], ["O", 0.3087, 0.096, 0.9196], ["O", 0.6998, 0.6942, 0.281], ["Ge", 0.5252, 0.5035, 0.6573], ["Ge", 0.5335, 0.2591, 0.6549], ["Ge", 0.703, 0.582, 0.1769], ["O", 0.8897, 0.296, 0.0246], ["Ge", 0.1764, 0.1484, 0.8717], ["O", 0.3862, 0.4918, 0.6047], ["O", 0.6382, 0.8724, 0.1118], ["O", 0.4192, 0.5456, 0.3666], ["O", 0.116, 0.0083, 0.881], ["O", 0.0784, 0.2277, 0.2652], ["O", 0.044, 0.0435, 0.1147], ["O", 0.7169, 0.435, 0.9028], ["O", 0.1289, 0.2319, 0.0021], ["O", 0.219, 0.1339, 0.391], ["O", 0.4411, 0.148, 0.4042], ["O", 0.8764, 0.6874, 0.775], ["O", 0.9592, 0.4687, 0.9045], ["O", 0.9349, 0.9137, 0.7173], ["O", 0.1532, 0.2358, 0.7653], ["O", 0.5919, 0.3884, 0.5903], ["Ge", 0.8087, 0.2426, 0.1443], ["O", 0.8204, 0.4925, 0.1211], ["O", 0.0177, 0.6461, 0.525], ["Mg", 0.0759, 0.6921, 0.3584], ["Mg", 0.8995, 0.2946, 0.6101], ["O", 0.5612, 0.5496, 0.1369], ["O", 0.4878, 0.1394, 0.1655], ["O", 0.8013, 0.0216, 0.5487], ["O", 0.1774, 0.6752, 0.2244], ["O", 0.8194, 0.3799, 0.4883], ["O", 0.1462, 0.8162, 0.6287], ["O", 0.8258, 0.8737, 0.9361], ["O", 0.1456, 0.8464, 0.3773], ["O", 0.2498, 0.3891, 0.3713], ["O", 0.6221, 0.8281, 0.5122], ["O", 0.8582, 0.3227, 0.2637], ["Ge", 0.1294, 0.1648, 0.136], ["Ge", 0.8133, 0.6936, 0.3706], ["O", 0.4528, 0.9639, 0.0288], ["O", 0.6766, 0.2896, 0.1087], ["O", 0.0895, 0.4679, 0.1173], ["O", 0.4077, 0.7615, 0.1631], ["Ge", 0.1986, 0.5737, 0.1189], ["O", 0.6063, 0.2551, 0.7852], ["Ge", 0.4415, 0.5056, 0.2208], ["Ge", 0.9174, 0.0107, 0.1947], ["Ge", 0.2416, 0.9578, 0.9402], ["Ge", 0.8367, 0.4285, 0.9834], ["O", 0.5107, 0.7619, 0.9323], ["O", 0.2953, 0.9635, 0.5237], ["O", 0.839, 0.8354, 0.4116], ["O", 0.9542, 0.0409, 0.3394], ["Ge", 0.7306, 0.9227, 0.4636], ["O", 0.943, 0.4551, 0.6427], ["O", 0.4558, 0.3537, 0.2302], ["Ge", 0.7429, 0.3659, 0.3634], ["Ge", 0.3333, 0.0413, 0.4042], ["O", 0.2426, 0.9428, 0.092]]}, "run_times": ["r²SCAN and HSE06 on the channel's crystal in our DFT code (4 atoms): 11 s on 16 vCPUs (Intel Xeon).", "melt, quench and vibrations of the glass with PET-MAD, 6 runs (112 atoms): 919 to 2,977 s each on 4 vCPUs (AMD EPYC, Intel Xeon).", "r²SCAN relaxation of the glass in our DFT code, 6 runs (112 atoms): 230 to 579 s each on 16 vCPUs (AMD EPYC, Intel Xeon).", "levels of the glass in our DFT code, once with HSE06 and twice with dielectric-dependent PBE0, 6 runs (112 atoms): 541 to 1,096 s each on 16 vCPUs (Intel Xeon).", "melt and quench of the insulator on the channel with PET-MAD, 10 runs (303 atoms): 1,066 to 5,552 s each on 16 vCPUs (AMD EPYC, Intel Xeon).", "r²SCAN relaxation of the stack in our DFT code, 10 runs (393 atoms): 546 to 1,120 s each on 16 vCPUs (Intel Xeon)."]}